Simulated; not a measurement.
{"title": "HF splitting its H–F bond, from starts over ZrF and O, on bare monoclinic ZrO₂(-111) (after 1 HF)", "sort": "a cation's further halogenation", "process": "chemical etching, by neutral molecules or atoms in a vacuum, with no ions, light or solvent", "equation": "*ZrF + HF(g) → *ZrF–F + H (on 1 O), where F111 is shared with Zr98", "notation": "A star marks an atom that is bound to the rest of the solid, a dot a dangling bond, and (g) one molecule or atom in the gas. A cation is written with every halogen that touches it, shared ones included, and without its other anions, so that isn't its valence.", "surface": "bare monoclinic ZrO₂(-111). The surface had already been through *Zr + *O + HF(g) → *Zr–F + *O–H. Each earlier step gave the lowest such product that a search found, whatever its barrier.", "molecules": ["HF, hydrogen fluoride"], "series": [{"series": "A molecule parts over two of the surface's atoms (the etchant: HF; the proton's relay: none; the earlier steps: 1 × HF on one cation; the atoms to which its halves are drawn: a cation and O)", "what_changes": "the surface and its site", "here": "bare monoclinic ZrO₂(-111); Zr and O"}, {"series": "A molecule parts over two of the surface's atoms (the etchant: HF; the proton's relay: none; the surface: bare monoclinic ZrO₂(-111); the atoms to which its halves are drawn: Zr and O; the earlier steps' gas: HF)", "what_changes": "the number of earlier steps on that atom", "here": "1"}, {"series": "A molecule parts over two of the surface's atoms (the etchant: HX; the proton's relay: none; the surface: bare monoclinic ZrO₂(-111); the earlier steps: 1 × HX on one Zr; the atoms to which its halves are drawn: Zr and O)", "what_changes": "the halogen X", "here": "F"}], "method": {"slab": "The slab was cut from the bulk crystal, with 3 trilayers, of which the lowest is held. Its back is bare and relaxed. For this record DFT relaxed all but the 36 held atoms of the slab's 110 (Zr₃₆HO₇₂F), in a periodic cell of 11.97 by 12.18 Å at 114° (1.33 nm²) that is 25 Å high.", "dft": "Plane-wave PAW DFT, with a cutoff of 570 eV (around which the plane waves fade out), the Γ point alone, Gaussian smearing of 0.01 eV and a dipole correction. Each gas is one molecule in a box, at the same cutoff. Structures were converged on r²SCAN+rVV10's own forces, to 0.03 eV/Å unless a doubt says otherwise, by our optimiser, in which a learned potential only chooses the next point. Each energy is then a single point with a search for lower electronic states, magnetic ones included. The values in HSE06-D3(BJ), rev-vdW-DF2, RPBE and ωB97M-V are such single points on r²SCAN+rVV10's structures, and not those methods' own minima or saddles. RPBE has no dispersion term, so can put a state that dispersion binds, as it does a large adsorbed molecule, far too high.", "search": "Paths were searched with the potential PET-MAD (PET-MAD-S 1.6, learned from r²SCAN without spin), with D3(BJ) added. From 7 choices of reacting atoms it relaxed 102 poses with the bonds half made, tried to climb from 9 of them to saddles, and drove the bonds from 10 other starts, and found 12 paths, repeats included. The choices were of these sorts: over two bonded atoms; over two atoms that aren't bonded. 3 of the lowest paths were then tried in DFT. The record gives one that runs downhill from the gas if there is one, and otherwise the lowest, preferring those without side reactions. Each saddle has a negative curvature in DFT, and was followed down on both sides. A lower path, or another reaction altogether, may exist. Any barrier between the gas and the path's start wasn't searched for in DFT. Beside those counts, a second search from 28 new starts, with another learned potential, offered DFT one further path. The path that is given came from it.", "zero_point_terms": "They are harmonic, from the vibrations of 6 atoms at and around the reacting bonds, with all the others held.", "warnings": "The optimiser's points go through the program's interface for dynamics, which can warn of a trajectory's energy whenever the search jumps to an unrelated structure. A real change of electronic state at a given structure shows against its single point, and is then listed as a doubt."}, "known_errors": ["This sort of step hasn't been checked against measurements. Where 17 saddles from the same search were set against experiments, mostly for small molecules on silicon and metals, r²SCAN+rVV10's energy from the gas was off by 0.38 eV on average (70% of their mean size), and too low in 16.", "In a random 44 steps with a whole barrier, a harder search from another seed moved that by a mean 0.04 eV (3%), and lowered no highest saddle by over 0.05 eV, but in two it found only a barrier 0.3 or 0.5 eV (5 or 48%) higher. Of eight with a partial or stray path, it lowered one by 1.05 eV (75% of those barriers' mean). Of 11 with no barrier, it gave a saddle in one. ", "Energies are electronic ones, extrapolated to no smearing, with no zero-point, thermal or entropy terms and no spin–orbit coupling. They hold for this slab and coverage, and the slab's size wasn't varied for this case.", "A surface that earlier steps prepared may not be in its lowest form. "], "doubts": ["Some of these results are doubtful; see the notes after them."], "reacting_bonds": {"mechanism_searched": "The molecule's F goes to Zr. Its H is drawn towards O, but may end elsewhere.", "site_and_mechanism": "over two bonded atoms", "bonds_to_form": ["Zr88–F111"], "bonds_to_break": ["F111–H112"], "pairs_that_the_search_drew_together": ["O101–H112"], "bonds_free_to_break_or_stay": ["Zr88–O101"]}, "outcome": "One saddle was found on the path.", "values": [{"quantity": "barrier, for a later part of the step", "definition": "The energy of the saddle less that of the path's start.", "eV": {"r²SCAN+rVV10": 0.06, "HSE06-D3(BJ)": 0.13, "rev-vdW-DF2": 0.09, "RPBE": 0.16, "ωB97M-V": 0.06}, "agreement": "The slab's 4 methods with dispersion span 0.07 eV.", "zero_point_term_to_add_eV": {"r²SCAN+rVV10": -0.01}}, {"quantity": "saddle's energy from the gas, for a later part of the step", "definition": "The energy of the saddle less that of the reactants apart. It's negative where the saddle lies below the gas's level.", "eV": {"r²SCAN+rVV10": -1.49, "HSE06-D3(BJ)": -1.38, "rev-vdW-DF2": -1.24, "RPBE": -0.81, "ωB97M-V": -1.45}, "agreement": "The slab's 4 methods with dispersion agree on the sign, and span 0.25 eV, or 17% of r²SCAN+rVV10's value. RPBE, without dispersion, has the same sign as r²SCAN+rVV10.", "zero_point_term_to_add_eV": {"r²SCAN+rVV10": 0.11}}, {"quantity": "reverse barrier, for a part of the step", "definition": "The energy of the saddle less that of the path's end.", "eV": {"r²SCAN+rVV10": 0.07, "HSE06-D3(BJ)": 0.0, "rev-vdW-DF2": 0.05, "RPBE": -0.04, "ωB97M-V": 0.06}, "agreement": "The slab's 4 methods with dispersion span 0.07 eV. RPBE, without dispersion, has the opposite sign to r²SCAN+rVV10.", "zero_point_term_to_add_eV": {"r²SCAN+rVV10": -0.01}}, {"quantity": "largest rise, for a part of the step", "definition": "Each method's own largest rise from one state to a later one, between the reactants and the products, among the states that it calculated. In r²SCAN+rVV10 it's from the path's start to the saddle.", "eV": {"r²SCAN+rVV10": 0.06, "HSE06-D3(BJ)": 0.13, "rev-vdW-DF2": 0.09, "RPBE": 0.19, "ωB97M-V": 0.06}, "agreement": "The slab's 4 methods with dispersion span 0.07 eV.", "zero_point_term_to_add_eV": {"r²SCAN+rVV10": -0.01}}, {"quantity": "adsorption energy", "definition": "The energy of the adsorbed complex less that of the reactants apart. It's negative where the gas binds, before it reacts. Only places near the reacting sites were searched.", "eV": {"r²SCAN+rVV10": -1.24, "HSE06-D3(BJ)": -1.11, "rev-vdW-DF2": -1.08, "RPBE": -0.63, "ωB97M-V": -1.18}, "agreement": "The slab's 4 methods with dispersion agree on the sign, and span 0.16 eV, or 13% of r²SCAN+rVV10's value. RPBE, without dispersion, has the same sign as r²SCAN+rVV10.", "zero_point_term_to_add_eV": {"r²SCAN+rVV10": 0.06}}, {"quantity": "reaction energy", "definition": "The energy of the path's end less that of the reactants apart. It's negative where the step releases energy. The product is the minimum in which this path ends, and may not be the lowest.", "eV": {"HSE06-D3(BJ)": -1.38, "rev-vdW-DF2": -1.28, "RPBE": -0.77, "ωB97M-V": -1.51}, "zero_point_term_to_add_eV": {"r²SCAN+rVV10": 0.11}}], "notes": ["A separate search over sites and conformers found no product of this equation alone that lies more than 0.05 eV below this path's.", "No rate is given, since the barrier or the vibrations that were calculated don't support one."], "states": {"about": "All of these are r²SCAN+rVV10's, unless a key names another method. An atom's number is its place in the cell, and a bonded neighbour is any atom within about 1.3 times the sum of the covalent radii, which at a saddle can be a mere contact. Energies count from the surface before the step, with any arriving gas far away. An imaginary wavenumber is from DFT's curvature along a direction that the optimiser's model gave, so its size is a lower limit. Stiff vibrations are the harmonic ones above 1300 cm⁻¹, of the atoms around the reacting bonds alone. A slab's gap and edges are those of the whole thin slab at its k-points, surface states and underside included, so they aren't the material's own. Where a molecule has no bound empty level, its LUMO is a state of its box. The dipole is the whole cell's, and is positive where its positive end is on top.", "in_order": [{"state": "the surface before the step", "is": "a minimum", "lengths_Å": {"Zr88–O101": 2.2}, "bonded_neighbours_Å": {"Zr88": "F109 1.98, O96 2.13, O79 2.14, O77 2.16, O86 2.16, O101 2.20, O67 2.31", "O101": "Zr91 2.11, Zr88 2.20, Zr98 2.20"}, "bader_charges_e": {"Zr88": 2.71, "O101": -1.34}, "gap_eV": {"r²SCAN+rVV10": 4.18, "HSE06-D3(BJ)": 5.27}, "band_edges_from_the_vacuum_eV": {"r²SCAN+rVV10": {"highest_filled": -7.04, "lowest_empty": -2.86}, "HSE06-D3(BJ)": {"highest_filled": -7.74, "lowest_empty": -2.47}}, "dipole_e_Å": -0.12}, {"state": "the arriving gas", "is": "a molecule of HF", "lengths_Å": {"F111–H112": 0.92}, "stiff_vibrations_per_cm": [4095], "bonded_neighbours_Å": {"F111": "H112 0.92", "H112": "F111 0.92"}, "bader_charges_e": {"F111": -0.72, "H112": 0.72}, "homo_lumo_gap_eV": {"r²SCAN+rVV10": 9.73, "HSE06-D3(BJ)": 10.74}}, {"state": "the adsorbed complex", "is": "a minimum off the path, the lowest that was found with the gas whole, which may lie at another site", "energy_eV": -1.24, "lengths_Å": {"F111–H112": 1.05, "F111–Zr93": 2.22, "H112–F109": 1.27}, "stiff_vibrations_per_cm": [1967], "bonded_neighbours_Å": {"Zr93": "O86 2.09, O72 2.09, O105 2.13, O96 2.20, O81 2.23, O100 2.27, F111 2.22", "F109": "Zr88 2.11", "F111": "H112 1.05, Zr93 2.22", "H112": "F111 1.05"}, "bader_charges_e": {"Zr93": 2.71, "F109": -0.77, "F111": -0.77, "H112": 0.74, "sum over the atoms from the gas": -0.03}, "gap_eV": {"r²SCAN+rVV10": 4.16, "HSE06-D3(BJ)": 5.25}, "dipole_e_Å": -0.04, "other_bonds_since_the_reactants": "Zr93–F111 formed"}, {"state": "the path's start", "is": "a minimum", "energy_eV": -1.55, "lengths_Å": {"Zr88–F111": 3.45, "F111–H112": 1.85, "O101–H112": 0.97, "Zr88–O101": 2.35}, "stiff_vibrations_per_cm": [3604], "bonded_neighbours_Å": {"Zr88": "F109 1.98, O96 2.07, O86 2.13, O77 2.14, O79 2.16, O67 2.30, O101 2.35", "O101": "H112 0.97, Zr91 2.15, Zr88 2.35, Zr98 2.49", "F111": "Zr98 1.98", "H112": "O101 0.97"}, "bader_charges_e": {"Zr88": 2.72, "O101": -1.33, "F111": -0.74, "H112": 0.64, "sum over the atoms from the gas": -0.1}, "gap_eV": {"r²SCAN+rVV10": 4.17, "HSE06-D3(BJ)": 5.26}, "dipole_e_Å": -0.29, "other_bonds_since_the_reactants": "Zr98–F111 formed"}, {"state": "the saddle", "is": "a saddle", "energy_eV": -1.49, "lengths_Å": {"Zr88–F111": 2.77, "F111–H112": 1.92, "O101–H112": 0.97, "Zr88–O101": 2.37}, "angles_deg": {"H112–F111–Zr88": 67, "O101–Zr88–F111": 55}, "imaginary_wavenumber_per_cm": 89, "stiff_vibrations_per_cm": [3680], "bonded_neighbours_Å": {"Zr88": "F109 1.99, O96 2.09, O86 2.11, O77 2.16, O79 2.19, O67 2.36, O101 2.37", "O101": "H112 0.97, Zr91 2.12, Zr88 2.37, Zr98 2.48", "F111": "Zr98 2.06", "H112": "O101 0.97"}, "bader_charges_e": {"Zr88": 2.73, "O101": -1.31, "F111": -0.77, "H112": 0.62, "sum over the atoms from the gas": -0.14}, "gap_eV": {"r²SCAN+rVV10": 4.16, "HSE06-D3(BJ)": 5.25}, "dipole_e_Å": -0.17, "other_bonds_since_the_reactants": "Zr98–F111 formed"}, {"state": "the path's end", "is": "a minimum", "lengths_Å": {"Zr88–F111": 2.26, "F111–H112": 2.13, "O101–H112": 0.97, "Zr88–O101": 2.4}, "stiff_vibrations_per_cm": [3725], "bonded_neighbours_Å": {"Zr88": "F109 2.02, F111 2.26, O96 2.09, O86 2.12, O77 2.20, O79 2.22, O101 2.40, O67 2.42", "O101": "H112 0.97, Zr91 2.14, Zr88 2.40, Zr98 2.43", "F111": "Zr98 2.25, Zr88 2.26", "H112": "O101 0.97"}, "bader_charges_e": {"Zr88": 2.74, "O101": -1.3, "F111": -0.78, "H112": 0.61, "sum over the atoms from the gas": -0.18}, "gap_eV": {"r²SCAN+rVV10": 4.14, "HSE06-D3(BJ)": 5.23}, "dipole_e_Å": -0.05, "other_bonds_since_the_reactants": "Zr98–F111 formed"}]}, "structures": {"about": "Positions in Å of the reacting groups and the atoms that hold them, with the vacuum along +z. The minima and saddles are r²SCAN+rVV10's. The slab is periodic in its plane, so two bonded atoms may be printed a cell apart.", "the path's start": "O67 1.65 5.68 11.29; O77 3.24 7.25 12.81; O79 2.48 3.74 12.88; O86 0.84 7.52 13.73; Zr88 1.96 5.72 13.57; Zr91 4.57 3.15 13.62; O96 -0.03 5.14 13.47; Zr98 5.14 7.38 14.07; O101 4.10 5.12 14.33; F109 1.73 5.18 15.46; F111 4.19 7.12 15.79; H112 4.08 5.35 15.28", "the saddle": "O67 1.64 5.68 11.31; O77 3.25 7.26 12.75; O79 2.48 3.74 12.89; O86 0.86 7.52 13.74; Zr88 1.99 5.75 13.63; Zr91 4.58 3.12 13.61; O96 -0.01 5.16 13.54; Zr98 5.09 7.38 14.03; O101 4.17 5.09 14.30; F109 1.80 5.00 15.47; F111 3.60 7.12 15.42; H112 4.07 5.26 15.25", "the path's end": "O67 1.64 5.67 11.31; O77 3.29 7.25 12.67; O79 2.51 3.77 12.91; O86 0.84 7.55 13.64; Zr88 2.01 5.79 13.69; Zr91 4.58 3.14 13.61; O96 0.01 5.19 13.65; Zr98 5.06 7.37 13.98; O101 4.23 5.12 14.34; F109 1.87 4.87 15.48; F111 3.15 7.12 15.13; H112 4.05 5.19 15.29"}, "notes_on_the_results": {"doubts": ["At the path's start F111–H112 parted already. No saddle was located for that, and one may lie higher."]}, "run_times": ["search for the lowest product with the learned potential PET-MAD and D3(BJ), 2 runs (110 to 112 atoms): 352 to 597 s each on 16 vCPUs (AMD EPYC, Intel Xeon).", "r²SCAN+rVV10 relaxation, with the learned potential PET-MAD choosing the steps, 10 runs (108 to 112 atoms): 37 to 115 s each on 16 vCPUs (AMD EPYC, Intel Xeon).", "r²SCAN+rVV10 single point, with a search for lower electronic states, 13 runs (108 to 112 atoms): 79 to 253 s each on 16 vCPUs (AMD EPYC, Intel Xeon).", "r²SCAN+rVV10 relaxation of a molecule in the DFT code, with the learned potential PET-MAD choosing the steps (2 atoms): 11 s on 8 vCPUs (AMD EPYC).", "r²SCAN+rVV10 single point of a molecule in the DFT code, with a search for lower electronic states (2 atoms): 17 s on 8 vCPUs (AMD EPYC).", "relaxations with the learned potential PET-MAD and D3(BJ) (110 atoms): 389 s on 8 vCPUs (AMD EPYC).", "search for the step's paths with the learned potential PET-MAD and D3(BJ) (112 atoms): 2,958 s on 16 vCPUs (AMD EPYC).", "starts for a second search with the learned potential PET-MAD and D3(BJ) (112 atoms): 316 s on 8 vCPUs (AMD EPYC).", "searches for saddles and their ends with a learned potential, and not DFT (112 atoms): 118 s on one shared H100.", "single points on a second search's paths with the learned potential PET-MAD and D3(BJ) (112 atoms): 89 s on 4 vCPUs (AMD EPYC).", "r²SCAN+rVV10 search for saddles and their ends in the DFT code, with the learned potential PET-MAD choosing the steps (112 atoms): 448 s on 16 vCPUs (AMD EPYC).", "rev-vdW-DF2 single point of a molecule in the DFT code, with a search for lower electronic states (2 atoms): 9 s on 8 vCPUs (AMD EPYC).", "RPBE single point of a molecule in the DFT code, with a search for lower electronic states (2 atoms): 6 s on 8 vCPUs (AMD EPYC).", "HSE06-D3(BJ) single point of a molecule in the DFT code, with a search for lower electronic states (2 atoms): 12 s on 8 vCPUs (AMD EPYC).", "ωB97M-V single point of a molecule in the DFT code, with a search for lower electronic states (2 atoms): 30 s on 8 vCPUs (AMD EPYC).", "rev-vdW-DF2 single point, with a search for lower electronic states, 2 runs (110 to 112 atoms): 44 to 104 s each on 16 vCPUs (AMD EPYC, Intel Xeon).", "RPBE single point, with a search for lower electronic states, 2 runs (110 to 112 atoms): 34 to 60 s each on 16 vCPUs (AMD EPYC).", "HSE06-D3(BJ) single point, with a search for lower electronic states, 2 runs (110 to 112 atoms): 18 to 20 s each on one H200.", "ωB97M-V single point, with a search for lower electronic states, 2 runs (110 to 112 atoms): 41 to 43 s each on one H200.", "rev-vdW-DF2 single points on 3 structures in the DFT code, with a search for lower electronic states (112 atoms): 124 s on 16 vCPUs (AMD EPYC).", "RPBE single points on 3 structures in the DFT code, with a search for lower electronic states (112 atoms): 103 s on 16 vCPUs (AMD EPYC).", "HSE06-D3(BJ) single points on 3 structures in the DFT code, with a search for lower electronic states (112 atoms): 49 s on one H200.", "ωB97M-V single points on 3 structures in the DFT code, with a search for lower electronic states (112 atoms): 120 s on one H200.", "r²SCAN+rVV10 force constants by finite differences in the DFT code, 5 runs (110 to 112 atoms): 194 to 644 s each on 16 vCPUs (AMD EPYC, Intel Xeon).", "r²SCAN+rVV10 force constants by finite differences in the DFT code (2 atoms): 25 s on 8 vCPUs (AMD EPYC)."]}